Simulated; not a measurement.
{"formula": "La4Ni3O10", "space_group": "I4/mmm", "property": "magnetic ordering temperature, exchange couplings and magnons", "method": {"name": "r²SCAN linear response, with a classical Monte Carlo", "program": "The DFT code and UppASD 6.0.2"}, "notes": ["These values belong to the calculated collinear order, which may well not be the real one, and another order would have others.", "The spins are turned slightly, with all the electrons free to relax, and the energy is mapped on E = −Σ J e·e over pairs of unit vectors, so a positive J favours parallel spins.", "The response leaves out the U with which the crystal was relaxed.", "The model leaves out anisotropy, which can hold a collinear order against a small gain.", "The Curie–Weiss temperature is much rougher than an ordering temperature, and can have the wrong sign where couplings compete.", "A coupling's neighbours are the number of such pairs that an atom of its first site has, on average.", "An element's sites are numbered as they come in the structure.", "The remaining notes are on the crystal's structure and ground state.", "A measured crystal that otherwise matches it is reported with a distortion to a lower symmetry, which the calculated one lacks.", "A real form can lie above another if it is made at high pressure or temperature. DFT can also misrank two forms, as r²SCAN puts rutile above anatase, and hcp Co above bcc.", "r²SCAN+U can choose the wrong magnetic order, or give one to a crystal that really has none."], "caution": "Some of these results are doubtful; see the notes after them.", "values": {"curie_temperature_K": null, "mean_field_temperature_K": null, "curie_weiss_temperature_K": 315, "model_keeps_the_order": false, "magnon_bandwidth_meV": null, "mean_spins_with_what_they_induce_μB": {"Ni1": 1.04, "Ni2": 1.48}, "chief_couplings": [{"pair": "Ni1–Ni1", "distance_Å": 3.85, "neighbours": 4, "J_meV": 57.5}, {"pair": "Ni1–Ni1", "distance_Å": 5.44, "neighbours": 4, "J_meV": -9.8}, {"pair": "Ni2–Ni2", "distance_Å": 3.85, "neighbours": 4, "J_meV": 24.5}, {"pair": "Ni2–Ni2", "distance_Å": 6.74, "neighbours": 4, "J_meV": -0.07}, {"pair": "Ni2–Ni2", "distance_Å": 7.69, "neighbours": 4, "J_meV": -9.6}, {"pair": "Ni2–Ni2", "distance_Å": 7.81, "neighbours": 1, "J_meV": -29.5}, {"pair": "Ni1–Ni2", "distance_Å": 3.9, "neighbours": 2, "J_meV": 39.8}, {"pair": "Ni1–Ni2", "distance_Å": 5.48, "neighbours": 8, "J_meV": -5.5}]}, "structure": {"cell": {"a": 3.845, "c": 27.942}, "sites": [["La", "4e", 0, 0, 0.3017], ["La", "4e", 0, 0, 0.433], ["Ni", "2a", 0, 0, 0], ["Ni", "4e", 0, 0, 0.1397], ["O", "4c", 0, 0.5, 0], ["O", "4e", 0, 0, 0.0682], ["O", "4e", 0, 0, 0.2165], ["O", "8g", 0, 0.5, 0.1392]], "relaxed_in": "r²SCAN+U (U = 2.4 eV on Ni)", "starting_structure": "a calculated one from the Materials Project"}, "ground_state": {"method": "r²SCAN+U", "program": "dft", "energy_above_hull_meV_per_atom": 12, "magnetic_order": "ferromagnetic", "kind_of_order_is_decided_in_this_method": false}, "notes_on_the_results": {"notes": ["An oxide or a halide without a gap is often a false metal, whose couplings can be far from the real crystal's.", "In this calculation it is a metal.", "All of one atom's couplings add up to: Ni1 +196, Ni2 +55.6 meV. The model fades them out between 12 and 24 Å, and each sum is of the faded ones, though the chief couplings are given whole.", "Cooled in UppASD, the model ends in a spiral or canted state, 8.5 meV per spin below this order. That gain is 14.2% of the cooled state's energy. In that state the Ni2–Ni2 pairs at 7.69 Å that are parallel in this order have a mean cosine of −0.04, and the Ni2–Ni2 pairs at 7.81 Å that are parallel in this order have a mean cosine of −0.41.", "In a classical Monte Carlo (UppASD) the cooled state orders at 116 K, against 648 K in mean field. Since that state isn't the collinear order that was calculated, neither of its temperatures is given as a value. Couplings from small turns may not hold so far from the calculated order, so they suggest only that turning some spins would lower it. In one direction its order has next to no stiffness, since its layers or chains are hardly coupled or since couplings cancel, and a lone layer or chain of such spins never quite orders. So the Monte Carlo's figure is only an estimate: the temperature at which the order spreads across the finite sample that was simulated, or across one of its layers. Whether and where the real crystal orders would depend on its anisotropy and on quantum fluctuations, which are left out.", "The response is on a k-mesh of 675 points, with a smearing of 0.1 eV.", "A metal's distant couplings converge slowly. In our test on 142 metals of up to 16 atoms, by the force theorem, a k-mesh 1.5 times as fine, with the couplings faded out by 36 Å, changed the mean-field temperature by a median 1%. It changed those stiffnesses and magnon speeds that we would give as values by a median 3%, and one in ten by over 14%, and it reversed the order's stability against small turns in 9 of the metals.", "The remaining notes are on the crystal's structure and ground state.", "The crystal lies 12 meV per atom above another structure of this formula, a measured one (COD 1521522) in space group Cmce.", "The magnetic order is undecided, since the lowest states are too close to rank with confidence.", "The Ni ions lie on a symmetry axis and, by a rough count from the net moment, may have their d level partly filled, and no run started from a Jahn–Teller distortion that alternates from ion to ion. So r²SCAN+U could have missed a gap that needs such a distortion, or an order of the orbitals or charges.", "The crystal comes out as a metal with its U, which suits insulators: a U favours moments, and an order of charges or orbitals that would open a gap can be missed."]}, "run_times": {"this_property": ["r²SCAN single point (17 atoms, 81 k-points, spin-polarised, light settings): 12 s on 4 vCPUs (AMD EPYC).", "r²SCAN single point with exchange couplings (17 atoms, 675 k-points, spin-polarised): 19 min on 16 vCPUs (Intel Xeon).", "UppASD, classical Heisenberg Monte Carlo temperature scan with the model's ground state (3 spins and 1,240 couplings per cell, supercells of some thousands of spins): 12 min on 2 vCPUs (AMD EPYC).", "Together these used 5.4 vCPU-hours."]}}